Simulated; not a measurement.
{"formula": "Pd4Pt4Cu", "space_group": "I4/mmm", "property": "optical response and colour of a metal", "method": {"name": "r²SCAN", "program": "dft", "known_error": "In our tests on 21 metals, its reflectance near 633 nm missed the measured one by 4 percentage points in the median, but by 19 to 28 in copper, TiN and AuAl₂, and in an earlier test by 38 in VN."}, "notes": ["The spectrum is that of independent particles, without local fields or spin–orbit coupling. The free electrons' damping isn't calculated, but taken as 0.1 eV. The transitions between bands are smeared by 0.1 eV, and their lifetimes, which would smooth peaks and dips, are left out.", "A reflectance is a flat surface's at normal incidence, and the colour is that of its mirror reflection in daylight. They and ε are means over polarisations. The film is free-standing and has that mean ε, and the sunlight is AM1.5G. The sphere is far smaller than the wavelength, and a value for a range is a mean over photon energy.", "The lowest plasmon is taken as the first energy at which ε₁ rises through zero with an ε₂ under 2, or under 5 if that zero is sharp."], "structure": {"cell": {"a": 8.229, "c": 3.919}, "sites": [["Pd", "8i", 0.3288, 0, 0], ["Pt", "8h", 0.3369, 0.3369, 0], ["Cu", "2a", 0, 0, 0]], "relaxed_in": "r²SCAN", "starting_structure": "a calculated one from the Alexandria database"}, "values": {"unscreened_plasma_energy_of_free_electrons_eV": 5.56, "least_unscreened_plasma_energy_over_polarisations_eV": 5.5, "polarisation_of_plasmon_and_onset": "none, as they are those of the mean ε", "lowest_plasmon_eV": null, "interband_onset_eV": null, "reflectance_percent": {"450 nm": 66, "550 nm": 71, "633 nm": 74, "650 nm": 74}, "permittivity_at_633_nm": {"ε1": -19, "ε2": 22}, "interband_ε2": {"0.5 eV": 138, "0.75 eV": 81, "1 eV": 51, "1.25 eV": 39, "1.5 eV": 31, "2 eV": 21, "3 eV": 12, "5 eV": 4.6}, "plasmonic_quality_−ε1/ε2_at_633_nm": 0.86, "colour_CIELAB": {"L*": 88, "a*": 0, "b*": 4, "C*": 4}, "sunlight_absorbed_by_an_opaque_piece_percent": 24, "daylight_through_a_10_nm_film_percent": 20, "width_of_hyperbolic_range_eV": 0.0, "absorption_of_a_small_sphere_in_water_um2_per_um3": {"400 to 700 nm": 13, "700 to 1350 nm": 2.6}, "mean_interband_ε2_from_800_to_2500_nm": 61}, "ground_state": {"method": "r²SCAN", "program": "dft", "energy_above_hull_meV_per_atom": 26, "magnetic_order": "none"}, "notes_on_the_results": {"notes": ["The free electrons' plasma energy is 5.56 eV (5.6 across c and 5.5 along c). The mean ε₁ first rises through zero at 7.44 eV, but with an ε₂ of 2.8 that is too damped to count as a plasmon. With such a loss a zero counts only if its width is under a fifth of its energy, and this one's width is 4.98 eV. The mean ε has no plasmon up to 24 eV.", "The mean ε₂ of the transitions between bands is already over 1 at 0.3 eV, the lowest energy that is looked at, so no onset is given.", "The absorption of a small sphere of it in water has no strong, clear peak between 0.5 and 5 eV, but rises to 112 μm² per μm³ by 5 eV. The sphere's plasmon needs ε₁ near −3.5 and a small ε₂."]}, "run_times": {"this_property": ["r²SCAN single point with independent-particle optics (9 atoms, 648 k-points, 167 bands, k·p interpolation between the k-points): 2.6 min on 4 vCPUs (AMD EPYC)."]}}